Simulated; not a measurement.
{"formula": "Y2O3", "space_group": "P-3m1", "property": "lattice thermal conductivity", "of": {"temperature_K": 600}, "method": {"name": "the phonons' Boltzmann equation with three-phonon, four-phonon and isotope scattering, and wave-like tunnelling between branches, on forces from r²SCAN", "program": "The DFT code, phono3py 4.13 and FourPhonon 1.3, with our own scripts for the force constants", "known_error": "In our test of r²SCAN near 300 K on 7 crystals with such strongly damped phonons, it was typically a factor of 1.4 from the measured value, and mostly too low."}, "notes": ["The conductivity is a mean over directions, for the perfect lattice as it is at 0 K, whether or not that survives to this temperature.", "The force constants were fitted to the forces in 114 randomly displaced supercells, with Born charges found by perturbation theory with r²SCAN.", "The strongest bonds set the cubic forces' share, which says little of a loosely held atom.", "The carriers' medians are weighted by the heat that each mode carries, and that of the free path needn't be the product of the other two. These medians follow whichever modes still carry the heat, so more scattering can raise them.", "Branches are counted from the lowest at each wavevector.", "The phonons' mesh has 3,179 wavevectors, and a listed mode's share of the heat is that of all its equivalent wavevectors together. The modes nearest Γ also stand for the longer waves that the mesh misses, so their shares, and those of the lowest frequencies, depend on the mesh. The four-phonon rates are sampled at random, so the lifetime and share of a mode that is scattered mostly that way can be far off.", "Tunnelling between branches is in the conductivity, and is left out of the shares of the heat and of the medians.", "The grains' walls are taken to scatter every phonon. The values by axis within one grain have the bulk crystal's tunnelling.", "An element's sites are numbered in the order in which the structure lists them.", "Wavevectors q are in the reciprocal axes of the conventional cell.", "The remaining notes are on the crystal's structure and ground state.", "The gap in r²SCAN is typically 20 to 30% too narrow, by our tests."], "caution": "Some of these results are doubtful; see the notes after them.", "structure": {"cell": {"a": 3.656, "c": 5.847}, "sites": [["Y", "2d", "1/3", "2/3", 0.2492], ["O", "1a", 0, 0, 0], ["O", "2d", "1/3", "2/3", 0.6467]], "relaxed_in": "r²SCAN", "starting_structure": "a calculated one from the Open Quantum Materials Database"}, "values": {"conductivity_W_per_m_K": 2.9, "conductivity_by_axis_W_per_m_K": {"a": 3.0, "b": 3.0, "c": 2.9}, "isotopically_pure_conductivity_W_per_m_K": 2.9, "conductivity_in_100_nm_grains_W_per_m_K": 2.6, "conductivity_by_axis_within_one_100_nm_grain_W_per_m_K": {"a": 2.7, "b": 2.7, "c": 2.5}, "frequency_below_which_heat_is_carried_in_100_nm_grains_cm-1": {"50%": 108, "90%": 400}, "percent_of_heat_by_the_lowest_three_branches_in_100_nm_grains": 61, "lattice_thermal_diffusivity_mm2_per_s": 1.0, "isochoric_heat_capacity_MJ_per_m3_K": 2.89, "heat_carriers": {"median_free_path_nm": 4.0, "median_speed_km_per_s": 3.8, "median_lifetime_ps": 1.2, "percent_of_heat_capacity_that_carries_half_the_heat": 2.0}, "frequency_below_which_heat_is_carried_cm-1": {"50%": 94, "90%": 386}, "percent_of_heat_by_frequency_cm-1": {"0 to 50": 24, "50 to 100": 28, "100 to 150": 15, "150 to 200": 7, "200 to 250": 4, "250 to 300": 6, "300 to 350": 4, "350 to 400": 4, "400 to 450": 4, "over 450": 5}, "percent_of_heat_by_branch": {"1": 17, "2": 27, "3": 21, "4": 3, "5": 6, "6": 3, "7 to 15": 22}, "modes_that_carry_the_most_heat": [{"branch": 3, "at": "q = (1/17, 0, 0)", "equivalent_wavevectors": 6, "frequency_cm-1": 43, "speed_km_per_s": 7.4, "lifetime_ps": 8.4, "percent_of_heat": 4.2}, {"branch": 2, "at": "q = (0, 1/17, 1/11)", "equivalent_wavevectors": 6, "frequency_cm-1": 37, "speed_km_per_s": 4.5, "lifetime_ps": 21, "percent_of_heat": 3.2}, {"branch": 1, "at": "q = (1/17, 0, 0)", "equivalent_wavevectors": 6, "frequency_cm-1": 19, "speed_km_per_s": 4.3, "lifetime_ps": 13, "percent_of_heat": 2.3}, {"branch": 3, "at": "q = (1/17, 0, 1/11)", "equivalent_wavevectors": 6, "frequency_cm-1": 61, "speed_km_per_s": 7.5, "lifetime_ps": 5.5, "percent_of_heat": 2.3}, {"branch": 1, "at": "q = (0, 1/17, 1/11)", "equivalent_wavevectors": 6, "frequency_cm-1": 29, "speed_km_per_s": 4.7, "lifetime_ps": 13, "percent_of_heat": 2.1}, {"branch": 2, "at": "q = (1/17, 1/17, 1/11)", "equivalent_wavevectors": 12, "frequency_cm-1": 45, "speed_km_per_s": 5.1, "lifetime_ps": 5.8, "percent_of_heat": 1.8}, {"branch": 3, "at": "q = (0, 0, 1/11)", "equivalent_wavevectors": 2, "frequency_cm-1": 30, "speed_km_per_s": 5.7, "lifetime_ps": 17, "percent_of_heat": 1.5}, {"branch": 2, "at": "q = (1/17, 0, 0)", "equivalent_wavevectors": 6, "frequency_cm-1": 23, "speed_km_per_s": 4.3, "lifetime_ps": 7.6, "percent_of_heat": 1.3}], "heat_capacity_weighted_anharmonic_linewidth_percent_of_frequency": 7.7, "cubic_forces_at_classical_thermal_displacements_percent_of_harmonic": 20, "four_phonon_percent_of_heat_carrying_phonons_scattering": 22, "tunnelling_percent_of_conductivity": 18}, "ground_state": {"method": "r²SCAN", "program": "dft", "energy_above_hull_meV_per_atom": 55, "magnetic_order": "none"}, "notes_on_the_results": {"notes": ["The conductivity would be 27% higher without four-phonon scattering, and 1% lower in the relaxation-time approximation.", "Our own correction for the longest sound waves, which phono3py's mesh samples poorly, gives 7% of the conductivity.", "Tunnelling isn't calculated again for the mean values without four-phonon scattering, with one isotope of each element and in grains, but is held at 0.53 W/(m K).", "By the fitted force constants, the lowest optical mode at Γ is 141 cm⁻¹, moving the atoms mostly perpendicular to c, with 95% of its kinetic energy on Y; and the lowest mode of the waves that double the cell, at A, is 82 cm⁻¹, moving the atoms mostly perpendicular to c, with 89% of its kinetic energy on Y and 11% on O (11% on O2).", "At 600 K its phonons are strongly damped. Heat then also shifts their frequencies, which is left out, and can change the value by a third or more.", "A separate calculation of its harmonic spectrum, by frozen waves, found no imaginary mode at its own wavevectors.", "The remaining notes are on the crystal's structure and ground state.", "The crystal lies 55 meV per atom above another structure of this formula, a measured one (COD 1513300) in space group Ia-3."]}, "run_times": {"this_property": ["Drawing of randomly displaced supercells: 1 s on 4 vCPUs (AMD EPYC).", "r²SCAN single point, 118 runs: from 5 s (20 atoms, 2×2×2 k-mesh) to 20 s (30 atoms, 18 k-points) on 4 vCPUs, summing to 18 min.", "r²SCAN DFPT permittivity and Born charges with their ground state (5 atoms, 196 k-points, further k-points of its own for the field's response): 10 s on 4 vCPUs (Intel Xeon Platinum 8488C).", "phono3py and FourPhonon, phonon Boltzmann transport with three-phonon scattering and randomly sampled four-phonon processes, after a fit of force constants to given forces (5 atoms, 3,179 three-phonon q-points): 3.0 min on 16 vCPUs (AMD EPYC).", "Together these used 2.0 vCPU-hours."]}}